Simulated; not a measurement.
{"formula": "AcOCl", "space_group": "P4/nmm", "property": "relaxed structure and formation energy", "method": {"name": "r²SCAN", "program": "dft", "known_error": "On oxides and halides in our tests, it missed measured formation enthalpies by 0.07 eV per atom and volumes by 1% on average."}, "notes": ["A learned potential took the relaxation's first steps, and DFT finished it. No distortion of lower symmetry was looked for, except any that an order of spins or orbitals brings, so the crystal may be unstable against one.", "The values with spin–orbit coupling rest on a further run, with no atom moved. All the others leave it out.", "The hull is built from a list of measured and predicted phases of these elements, in the same method. Most of those were relaxed by a learned potential and then loosely by DFT, which in a few left the potential's cell as it was.", "The formation energy is relative to fcc Ac, O₂ molecules and Cl₂ molecules.", "Actinium has no stable isotope, so this crystal is radioactive.", "The gap in r²SCAN is typically 20 to 30% too narrow, by our tests."], "values": {"formation_energy_eV_per_atom": -3.519, "energy_above_hull_meV_per_atom": 0, "cohesive_energy_eV_per_atom": 6.07, "band_gap_eV": 4.84, "gap_is_direct": false, "least_direct_gap_eV": 4.91, "density_g_per_cm3": 7.14, "volume_Å3_per_atom": 21.57, "magnetic_order": "none", "formation_energy_with_spin_orbit_eV_per_atom": -3.513, "band_gap_with_spin_orbit_eV": 4.82, "least_direct_gap_with_spin_orbit_eV": 4.82, "dimensions_of_bonding": 3, "is_polar": false, "nearest_neighbours_Å": {"Ac–O": 2.48, "Ac–Cl": 3.24}, "neighbours": {"Ac": "4 O at 2.48 Å and 5 Cl (1 at 3.24 and 4 at 3.30 Å) [1 more Cl at 3.89 Å]", "O": "4 Ac at 2.48 Å", "Cl": "5 Ac (1 at 3.24 and 4 at 3.30 Å)"}, "shortest_distances_of_other_pairs_Å": {"Ac–Ac": 3.94}, "lowest_mixture_of_other_formulas": [{"formula": "Ac2O3", "space_group": "P-3m1", "share_of_atoms": 0.556, "formation_energy_eV_per_atom": -3.6, "structure_is_from": "the Materials Project"}, {"formula": "AcCl3", "space_group": "P6_3/m", "share_of_atoms": 0.444, "formation_energy_eV_per_atom": -2.89, "structure_is_from": "the Materials Project"}], "energy_above_that_mixture_meV_per_atom": -235}, "measured": ["Measured at an unlisted temperature: a = 4.250 Å and c = 7.080 Å (Zachariasen, Acta Crystallographica, 1949; COD 2310014). The relaxed volume is 1.2% larger. In the measured cell, the relaxed fractional coordinates put every atom within 0.06 Å of its measured place.", "Measured: density 7.23 g/cm³ (tetragonal).", "Measured: density 7.23 g/cm³ (298 K).", "Measured: volume 21.31 Å³/atom (diffraction)."], "structure": {"origin_choice": 2, "cell": {"a": 4.258, "c": 7.138}, "sites": [["Ac", "2c", 0.25, 0.25, 0.1775], ["O", "2a", 0.75, 0.25, 0], ["Cl", "2c", 0.25, 0.25, 0.632]], "relaxed_in": "r²SCAN", "before_relaxation": {"source": "a measured one from the Crystallography Open Database", "space_group": "P4/nmm", "origin_choice": 2, "cell": {"a": 4.25, "c": 7.08}, "sites": [["Ac", "2c", 0.25, 0.25, 0.18], ["O", "2a", 0.75, 0.25, 0], ["Cl", "2c", 0.25, 0.25, 0.64]]}}, "notes_on_the_results": {"notes": ["Through its 4 O and 5 Cl, Ac shares faces with 4 Ac, edges with 8 Ac, and corners with 4 Ac.", "Learned potentials relaxed some other structures of this formula and put them higher, and DFT didn't calculate them. The nearest is in space group R-3m, and is estimated to lie about 135 meV per atom higher.", "The relaxed crystal is itself among the listed phases, one from the Materials Project, and the Materials Project or the COD lists a sample in its space group.", "No moments survive from a start with parallel spins.", "The band gap is indirect, from a point near k = (0.29, 0.29, 0.44) to Γ. The least direct gap lies at Γ. Here k is in the reciprocal axes of the conventional cell."]}, "run_times": {"relaxation_and_ground_state": ["r²SCAN single point, 3 runs (6 atoms): from 3 s (75 k-points) to 8 s (64 k-points, spin-polarised) on 4 vCPUs (AMD EPYC), summing to 16 s.", "r²SCAN relaxation (6 atoms, 64 k-points, 6 steps): 9 s on 4 vCPUs (AMD EPYC).", "r²SCAN single point with band energies, 3 runs (6 atoms, 64 k-points): from 4 s (bands at 13 k-points) to 7 s (bands at 64 k-points) on 4 vCPUs (AMD EPYC), summing to 17 s.", "r²SCAN+SOC single point with band energies (6 atoms, 75 k-points, bands at 12 k-points): 22 s on 4 vCPUs (AMD EPYC).", "Together these used 4.3 vCPU-minutes."]}}